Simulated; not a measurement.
{"formula": "KEuAsO4", "space_group": "P2_1/m", "property": "magnetic ground state among collinear orders", "method": {"name": "r²SCAN", "program": "dft", "known_error": "On compounds whose moments are Eu's in our tests, it told rightly whether a magnet has a net moment or is an antiferromagnet in 40 of 65, gave a net moment to 25 of the 51 antiferromagnets, and gave moments to all 6 that have no magnetic order. Its competing phases and elements may have used any of our builds. Put on one zero, their energies agreed within 0.13 meV per atom in nine of ten, but about one magnetic run in fifty ended in another state."}, "notes": ["The moments are spins alone, and a site's is that within a sphere whose radius is about 0.4 of its atom's shortest bond.", "r²SCAN can make the volume of a compound of divalent Eu 5% too small.", "r²SCAN puts europium's filled 4f states too high, so the real gap may be much wider than r²SCAN's."], "caution": "Some of these results are doubtful; see the notes after them.", "values": {"magnetic_order": "ferromagnetic", "kind_of_order_is_decided_in_this_method": false, "net_moment_μB_per_formula_unit": 7.0, "magnetisation_T": 0.67, "site_moments_μB": {"Eu": 6.73}, "list_of_orders": [{"order": "parallel spins", "energy_meV_per_magnetic_atom": 0}, {"order": "spins opposed in none of the Eu–Eu pairs at 3.83 Å, none at 4.70 Å, none at 5.83 Å, all at 7.08 Å and all at 7.26 Å", "energy_meV_per_magnetic_atom": 0.0}, {"order": "spins opposed in none of the Eu–Eu pairs at 3.83 Å, all at 4.70 Å, none at 5.83 Å, none at 7.08 Å and all at 7.26 Å", "energy_meV_per_magnetic_atom": 0.6}, {"order": "spins opposed in none of the Eu–Eu pairs at 3.83 Å, all at 4.70 Å, none at 5.83 Å, all at 7.08 Å and none at 7.26 Å", "energy_meV_per_magnetic_atom": 0.6}, {"order": "spins opposed in all of the Eu–Eu pairs at 3.83 Å, all at 4.70 Å, none at 5.83 Å, none at 7.08 Å and all at 7.26 Å", "energy_meV_per_magnetic_atom": 3.7}]}, "structure": {"cell": {"a": 6.002, "b": 5.831, "c": 7.261, "beta": 106.23}, "sites": [["K", "2e", 0.1958, 0.25, 0.4276], ["Eu", "2e", 0.2841, 0.25, 0.9488], ["As", "2e", 0.7402, 0.25, 0.8162], ["O", "2e", 0.9076, 0.25, 0.0481], ["O", "2e", 0.9184, 0.25, 0.6727], ["O", "4f", 0.4422, 0.5205, 0.2164]], "relaxed_in": "r²SCAN", "starting_structure": "a calculated one from the Open Quantum Materials Database"}, "ground_state": {"method": "r²SCAN", "program": "dft", "energy_above_hull_meV_per_atom": 96}, "notes_on_the_results": {"notes": ["By their coarse meshes of k-points, the list's energies can be several meV off.", "Another structure of this formula, one built by analogy with a form of KBaAsO₄, in space group Pnma, lies 66 meV per atom below the crystal.", "Going by its formulas, the lowest mixture of competing phases holds more trivalent Eu than the crystal does. r²SCAN binds that ion too weakly, and so puts the crystal too low against that mixture.", "The magnetic order is undecided, since the lowest states are too close to rank with confidence. One of them has opposed spins and no net moment, and the values are for another.", "This is the lowest state found from 12 collinear starts. The list's distances and energies, per Eu, are from rougher runs with fewer k-points, on the structure relaxed from parallel spins. With the full k-points, and relaxed only where that promised a gain, the best other state lies within 0.1 meV per Eu of it. The list leaves out further states, from +2.0 up."]}}